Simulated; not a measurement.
{"formula": "C14H16", "space_group": "P-1", "property": "spin–orbit splittings at the band edges", "method": {"name": "r²SCAN with spin–orbit coupling", "program": "dft", "known_error": "In our tests on 11 semiconductors with no atom heavier than tellurium, r²SCAN's split-off energies were typically 5% under the measured ones (in Carrier and Wei, arXiv:cond-mat/0403409), while its gaps are usually too narrow, and its spin splittings have had only one test against measurement (Sakano et al., arXiv:1205.3005)."}, "notes": ["The bands, and so the gap, were made self-consistent with spin–orbit coupling, with no atom moved.", "The crystal has an inversion, which with time reversal keeps every level twofold, so no band's spins are split.", "Coordinates of k are in the reciprocal axes of the conventional cell.", "The remaining notes are on the crystal's structure and ground state.", "In a crystal of molecules, the gap in r²SCAN+rVV10 was typically 35 to 45% narrower than by G₀W₀ in our tests."], "values": {"r²SCAN_gap_without_the_coupling_eV": 4.47, "r²SCAN_gap_with_the_coupling_eV": 4.47, "valence_top_at": "zone-boundary point k = (0, 0.5, 0.5)", "conduction_bottom_at": "zone-boundary point k = (0.5, 0, 0)", "valence_spin_splitting_meV": 0, "valence_spin_splitting_coefficient_α_eV_Å": 0, "conduction_spin_splitting_meV": 0, "conduction_spin_splitting_coefficient_α_eV_Å": 0}, "structure": {"cell": {"a": 6.227, "b": 8.431, "c": 10.402, "alpha": 67.51, "beta": 81.26, "gamma": 74.58}, "sites": [["C", "2i", 0.0127, 0.1172, 0.1277], ["C", "2i", 0.0033, 0.2522, 0.1673], ["C", "2i", 0.146, 0.8231, 0.3846], ["C", "2i", 0.2228, 0.2508, 0.206], ["C", "2i", 0.2403, 0.9971, 0.1399], ["C", "2i", 0.2442, 0.3318, 0.3085], ["C", "2i", 0.2669, 0.8047, 0.2522], ["C", "2i", 0.2621, 0.8978, 0.4342], ["C", "2i", 0.3006, 0.4212, 0.1566], ["C", "2i", 0.2918, 0.2824, 0.7968], ["C", "2i", 0.3429, 0.4015, 0.6491], ["C", "2i", 0.3807, 0.0822, 0.197], ["C", "2i", 0.4647, 0.9302, 0.3355], ["C", "2i", 0.5073, 0.7742, 0.287], ["H", "2i", -0.0164, 0.7953, 0.424], ["H", "2i", 0.1264, 0.9059, 0.9084], ["H", "2i", 0.1432, 0.6445, 0.8301], ["H", "2i", 0.0912, 0.3926, 0.3532], ["H", "2i", 0.1864, 0.5414, 0.0986], ["H", "2i", 0.1524, 0.2208, 0.8142], ["H", "2i", 0.2297, 0.7092, 0.2171], ["H", "2i", 0.2378, 0.4192, 0.5683], ["H", "2i", 0.2108, 0.9411, 0.5219], ["H", "2i", 0.3118, 0.9863, 0.0399], ["H", "2i", 0.3148, 0.3189, 0.8823], ["H", "2i", 0.3807, 0.266, 0.3777], ["H", "2i", 0.4001, 0.5179, 0.6353], ["H", "2i", 0.395, 0.0522, 0.6243], ["H", "2i", 0.4753, 0.4138, 0.1227], ["H", "2i", 0.5258, 0.1122, 0.1269]], "relaxed_in": "r²SCAN+rVV10", "starting_structure": "a measured one from the Crystallography Open Database"}, "ground_state": {"method": "r²SCAN+rVV10", "program": "dft", "energy_above_hull_meV_per_atom": 224, "magnetic_order": "none"}, "notes_on_the_results": {"notes": ["Without the coupling, neither edge is a threefold level that lies clear of the other bands, so no split-off energy is given.", "The remaining notes are on the crystal's structure and ground state.", "Its volume ends 8% smaller than in the measured structure from which it began. The calculation leaves out thermal and zero-point expansion."]}, "run_times": {"this_property": ["r²SCAN single point, 2 runs (60 atoms): 7 s (24 k-points) and 10 s (96 k-points) on 16 vCPUs.", "r²SCAN single point with band energies, 2 runs (60 atoms, 24 k-points): 15 s (bands at 39 k-points) and 28 s (bands at 90 k-points) on 16 vCPUs (Intel Xeon).", "r²SCAN+SOC single point with band energies (60 atoms, 24 k-points, with a search for the band edges over many further k-points): 11 s on 16 vCPUs (AMD EPYC).", "Together these used 19 vCPU-minutes."]}}